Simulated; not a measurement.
{"formula": "Li2TiIr2ZnGa2", "space_group": "P-4m2", "property": "optical response and colour of a metal", "method": {"name": "r²SCAN", "program": "dft", "known_error": "In our tests on 21 metals, its reflectance near 633 nm missed the measured one by 4 percentage points in the median, but by 19 to 28 in copper, TiN and AuAl₂, and in an earlier test by 38 in VN."}, "notes": ["The spectrum is that of independent particles, without local fields or spin–orbit coupling. The free electrons' damping isn't calculated, but taken as 0.1 eV. The transitions between bands are smeared by 0.1 eV, and their lifetimes, which would smooth peaks and dips, are left out.", "A reflectance is a flat surface's at normal incidence, and the colour is that of its mirror reflection in daylight. They and ε are means over polarisations. The film is free-standing and has that mean ε, and the sunlight is AM1.5G. The sphere is far smaller than the wavelength, and a value for a range is a mean over photon energy. The dip is the lowest clear local minimum from 390 to 750 nm, and its place is only rough.", "The lowest plasmon is taken as the first energy at which ε₁ rises through zero with an ε₂ under 2, or under 5 if that zero is sharp. The strongest peak of energy loss can lie far higher. Over 8 eV ε₁ often grazes zero, so the plasmon can be many eV wide, and another zero could have counted. Its energy hasn't been tested against measurement."], "structure": {"cell": {"a": 4.26, "c": 6.075}, "sites": [["Li", "2g", 0, 0.5, 0.2712], ["Ti", "1a", 0, 0, 0], ["Ir", "2g", 0, 0.5, 0.7578], ["Zn", "1c", 0.5, 0.5, 0.5], ["Ga", "1b", 0.5, 0.5, 0], ["Ga", "1d", 0, 0, 0.5]], "relaxed_in": "r²SCAN", "starting_structure": "a calculated one from the Open Quantum Materials Database"}, "values": {"unscreened_plasma_energy_of_free_electrons_eV": 4.17, "least_unscreened_plasma_energy_over_polarisations_eV": 3.4, "polarisation_of_plasmon_and_onset": "across c", "lowest_plasmon_eV": 16.5, "interband_onset_eV": null, "reflectance_percent": {"450 nm": 51, "550 nm": 52, "633 nm": 45, "650 nm": 43}, "permittivity_at_633_nm": {"ε1": 11, "ε2": 16}, "dip_in_reflectance": {"wavelength_nm": 690, "reflectance_percent": 42}, "interband_ε2": {"0.5 eV": 52, "0.75 eV": 31, "1 eV": 18, "1.25 eV": 14, "1.5 eV": 18, "2 eV": 17, "3 eV": 19, "5 eV": 7.5}, "colour_CIELAB": {"L*": 77, "a*": -4, "b*": -1, "C*": 5}, "sunlight_absorbed_by_an_opaque_piece_percent": 46, "daylight_through_a_10_nm_film_percent": 21, "width_of_hyperbolic_range_eV": 0.0, "absorption_of_a_small_sphere_in_water_um2_per_um3": {"400 to 700 nm": 11, "700 to 1350 nm": 7.5}, "mean_interband_ε2_from_800_to_2500_nm": 24}, "ground_state": {"method": "r²SCAN", "program": "dft", "energy_above_hull_meV_per_atom": 4, "magnetic_order": "none"}, "notes_on_the_results": {"notes": ["The free electrons' plasma energy is 4.17 eV (4.5 across c and 3.4 along c). The plasmon is given for light polarised across c, where the crystal conducts best. That polarisation's ε₁ first rises through zero at 1.38 eV, but with an ε₂ of 13 that is too damped to count as a plasmon. The lowest zero that is sharp, or has little loss, is the plasmon at 16.50 eV. By axis, the lowest plasmons are: none under 8 eV (a zero at 1.38 eV is too damped) across c and 6.54 eV (a zero at 1.02 eV is too damped) along c.", "Up to 8 eV, the mean ε₂ of the transitions between bands has local peaks of 23 at 2.3 eV, 7.1 at 6.2 eV and 7.3 at 7.4 eV. For light polarised across c, the ε₂ of the transitions between bands is already over 1 at 0.3 eV, the lowest energy that is looked at, so no onset is given. A clear window, in which it stays under 1 just above the plasmon, is looked for only where the plasmon lies under 5 eV.", "At 633 nm, by axis, ε is 12 + 11i across c and 7.7 + 26i along c. Depending on the polarisation, it reflects 40% across c and 54% along c, a contrast of 14 points.", "Between 0.5 and 5 eV, a small sphere of it in water absorbs with its most prominent peak at 1.72 eV, where its cross-section for each volume is 9.2 μm² per μm³ and ε is 4.8 + 10i for the polarisation that absorbs most. By 5 eV that cross-section has risen further, to 71. The sphere's plasmon needs ε₁ near −3.5 and a small ε₂.", "From 2.23 eV to 3.15 eV, ε₁ is negative for one polarisation and positive for another, and that is the widest of several such stretches. But to count as hyperbolic it has to be larger in size than ε₂ in both, and no such range is 0.05 eV wide. Within that stretch it comes nearest at 2.86 eV, where ε is 7.1 + 21i across c and −5.7 + 17i along c."]}, "run_times": {"this_property": ["r²SCAN single point with independent-particle optics (8 atoms, 490 k-points, 245-point k-mesh for the optics, 97 bands, k·p interpolation between the k-points): 47 s on 4 vCPUs (Intel Xeon)."]}}